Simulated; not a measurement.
{"formula": "Ti2NbCo3", "space_group": "Imma", "property": "electric field gradients and quadrupole couplings", "method": {"name": "r²SCAN", "program": "dft", "known_error": "In our tests on 74 crystals, none a known magnet or with a U, 83 quadrupole couplings lay typically 10% from the measured ones, but small ones can be far off, and in four salts with nearly degenerate d orbitals Fe's Mössbauer splittings were mostly 1.6 to 3 times too large."}, "notes": ["The gradients are for atoms at rest. Vzz is the tensor's principal value of largest size. A coupling is the size of eQVzz/h, for the isotope's tabulated quadrupole moment Q (Stone, IAEA, INDC(NDS)-0833, 2021). A site's number counts its element's sites in the structure's order.", "The gradients are those of the magnetic state, whose order, uneven filling of the orbitals or slight distortion can give a site a gradient or an asymmetry that the structure's symmetry forbids. Where it makes a site's atoms differ, the largest is given. An NQR line leaves out the hyperfine field of that order, which would split it.", "The remaining notes are on the crystal's structure and ground state.", "r²SCAN puts the magnetic metals Cr, Fe and Co too low in energy beside many of their compounds, so one that has been made can seem unstable, most of all where that element is among its competing phases.", "r²SCAN can give a metal moments that are too large, or that the real one lacks, and can choose the wrong order."], "caution": "Some of these results are doubtful; see the notes after them.", "structure": {"cell": {"a": 4.26, "b": 6.068, "c": 12.791}, "sites": [["Ti", "4e", 0, 0.25, 0.1662], ["Ti", "4e", 0, 0.25, 0.5016], ["Nb", "4e", 0, 0.25, 0.8308], ["Co", "4a", 0, 0, 0], ["Co", "8h", 0, 0.0116, 0.3362]], "relaxed_in": "r²SCAN", "starting_structure": "a calculated one from the Alexandria database"}, "values": {"sites": {"Ti1": {"Vzz_1e21_V_per_m2": -1.18, "asymmetry": 0.72, "isotope": "49Ti", "quadrupole_coupling_size_MHz": 7.02, "highest_NQR_line_MHz": 1.42}, "Ti2": {"Vzz_1e21_V_per_m2": 0.35, "asymmetry": 0.85, "isotope": "49Ti", "quadrupole_coupling_size_MHz": 2.07, "highest_NQR_line_MHz": 0.409}, "Nb": {"Vzz_1e21_V_per_m2": -0.65, "asymmetry": 0.07, "Vzz_axis": "along c", "isotope": "93Nb", "quadrupole_coupling_size_MHz": 5.02, "highest_NQR_line_MHz": 0.836}, "Co1": {"Vzz_1e21_V_per_m2": -1.05, "asymmetry": 0.39, "isotope": "59Co", "quadrupole_coupling_size_MHz": 10.7, "highest_NQR_line_MHz": 2.25}, "Co2": {"Vzz_1e21_V_per_m2": -0.78, "asymmetry": 0.85, "isotope": "59Co", "quadrupole_coupling_size_MHz": 7.87, "highest_NQR_line_MHz": 1.56}}}, "ground_state": {"method": "r²SCAN", "program": "dft", "energy_above_hull_meV_per_atom": 10, "magnetic_order": "ferromagnetic"}, "notes_on_the_results": {"notes": ["At Nb, a coarser mesh of k-points changes the gradient by 7%.", "By Löwdin's projections, Nb's d orbitals hold 4.56 electrons, and dxy + dx²−y² − (dxz + dyz)/2 − dz² is −0.01, with z along the axis of Vzz. These counts move charge from anions to cations, so they compare only between sites with like neighbours, and to about 0.03 electron. A positive imbalance makes Vzz more positive, but uneven p orbitals, which aren't counted, often outweigh it.", "At Ti1, Ti2, Co1 and Co2, a coarser mesh of k-points may change the gradient by up to a quarter, or by 0.04 × 10²¹ V/m² where it is small.", "Where the asymmetry is near 1, Vzz's sign and axis say little."]}, "run_times": {"this_property": ["r²SCAN single point with electric field gradients, 2 runs (12 atoms, spin-polarised): 43 s (540 k-points) and 65 s (1,125 k-points) on 16 vCPUs (AMD EPYC).", "r²SCAN single point (12 atoms, 540 k-points, spin-polarised): 46 s on 16 vCPUs (AMD EPYC).", "Together these used 41 vCPU-minutes."]}}